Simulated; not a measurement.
{"formula": "AgCrTiS4", "space_group": "I2_12_12_1", "property": "relaxed structure and formation energy", "method": {"name": "r²SCAN", "program": "dft", "known_error": "On compounds other than oxides and halides in our tests, it missed measured formation enthalpies by 0.06 eV per atom and volumes by 1.6% on average. Its competing phases and elements may have used any of our builds. Put on one zero, their energies agreed within 0.13 meV per atom in nine of ten, but about one magnetic run in fifty ended in another state."}, "notes": ["A learned potential took the relaxation's first steps, and DFT finished it. No distortion of lower symmetry was looked for, except any that an order of spins or orbitals brings, so the crystal may be unstable against one.", "The hull is built from a list of measured and predicted phases of these elements, in the same method. Most of those were relaxed by a learned potential and then loosely by DFT, which in a few left the potential's cell as it was.", "In our tests the cohesive energies of 22 transition metals missed by 0.4 eV per atom on average, and a compound carries its elements' errors in proportion.", "A label such as S1 counts that element's sites, in the structure's order.", "The formation energy is relative to fcc Ag, antiferromagnetic bcc Cr, ω-Ti (lower in r²SCAN than its usual form) and orthorhombic S₈.", "The relaxed crystal is itself among the listed phases, one from the Materials Project.", "Its gap is called direct or indirect in the zone of the magnetic cell, which is twice as large as the crystal's primitive cell and folds its bands.", "r²SCAN can choose the wrong magnetic order, or give one to a crystal that really has none."], "caution": "Some of these results are doubtful; see the notes after them.", "values": {"formation_energy_eV_per_atom": -1.063, "energy_above_hull_meV_per_atom": 4, "cohesive_energy_eV_per_atom": 4.33, "band_gap_eV": 0.19, "gap_is_direct": true, "least_direct_gap_eV": 0.19, "density_g_per_cm3": 4.14, "volume_Å3_per_atom": 19.23, "magnetic_order": "antiferromagnetic", "kind_of_order_is_decided_in_this_method": true, "net_moment_μB_per_formula_unit": 0.0, "dimensions_of_bonding": 3, "is_polar": false, "nearest_neighbours_Å": {"Ti–S": 2.39, "Cr–S": 2.43, "Ag–S": 2.44}, "neighbours": {"Ag": "4 S (2 at 2.44 and 2 at 2.45 Å) [AgS₄ tetrahedron]", "Cr": "6 S (4 at 2.43 and 2 at 2.44 Å) [CrS₆ octahedron, angles 82 to 99°]", "Ti": "6 S (2 at 2.39, 2 at 2.43 and 2 at 2.52 Å) [TiS₆ octahedron, angles 82 to 100°]", "S1": "2 Ti at 2.39 and 2.52 Å, 1 Cr at 2.44 Å and 1 Ag at 2.45 Å", "S2": "2 Cr at 2.43 Å, 1 Ti at 2.43 Å and 1 Ag at 2.44 Å"}, "shortest_distances_of_other_pairs_Å": {"Cr–Ti": 3.55, "Ti–Ti": 3.62, "Cr–Cr": 3.66}, "lowest_mixture_of_other_formulas": [{"formula": "AgCrS2", "space_group": "R-3m", "share_of_atoms": 0.571, "formation_energy_eV_per_atom": -0.744, "structure_is_by_analogy": true}, {"formula": "TiS2", "space_group": "P-3m1", "share_of_atoms": 0.429, "formation_energy_eV_per_atom": -1.498, "structure_is_from": "the Materials Project"}], "energy_above_that_mixture_meV_per_atom": 4}, "structure": {"cell": {"a": 7.219, "b": 7.321, "c": 10.19}, "sites": [["Ag", "4c", 0, 0.25, 0.1274], ["Cr", "4a", 0.4984, 0, 0.25], ["Ti", "4b", 0.25, 0.7665, 0], ["S", "8d", 0.0031, 0.4764, 0.5114], ["S", "8d", 0.2201, 0.2516, 0.7376]], "relaxed_in": "r²SCAN", "before_relaxation": {"source": "a calculated one from the Materials Project", "space_group": "I2_12_12_1", "cell": {"a": 7.281, "b": 7.36, "c": 10.184}, "sites": [["Ag", "4c", 0, 0.25, 0.129], ["Cr", "4a", 0.4952, 0, 0.25], ["Ti", "4b", 0.25, 0.7787, 0], ["S", "8d", 0.0069, 0.4759, 0.5115], ["S", "8d", 0.2171, 0.2536, 0.7376]]}}, "notes_on_the_results": {"notes": ["Through its 4 S, Ag shares corners with 6 Cr and 6 Ti. Through its 6 S, Cr shares edges with 2 Cr and 4 Ti, and corners with 6 Ag. Through its 6 S, Ti shares edges with 4 Cr and 2 Ti, and corners with 6 Ag.", "The AgCrS₂ in the mixture lies 14 meV per atom below a measured form, which is in space group R3m (COD 1534298).", "Another structure of this formula, one from the Materials Project in space group C2, is level with the crystal, and has nearly the same volume.", "Calculated moments can open a gap as narrow as this crystal's in one that is really a metal, as r²SCAN's do in TaSe₂, though a real gap may also be wider."]}, "run_times": {"relaxation_and_ground_state": ["r²SCAN single point, 5 runs (14 atoms): from 20 s (72 k-points, light settings) to 29 s (72 k-points, spin-polarised, light settings) on 4 vCPUs (AMD EPYC), summing to 2.1 min.", "r²SCAN single point, 9 runs (spin-polarised): from 18 s (28 atoms, 36 k-points, light settings) to 32 s (56 atoms, 16 k-points, light settings) on 16 vCPUs (AMD EPYC), summing to 3.3 min.", "r²SCAN relaxation, 4 runs (spin-polarised): from 17 s (14 atoms, 144 k-points, 2 steps) to 77 s (28 atoms, 72 k-points, 5 steps) on 16 vCPUs, summing to 2.6 min.", "r²SCAN single point with band energies, 2 runs (28 atoms, 72 k-points, spin-polarised): 41 s (bands at 4 k-points) and 88 s (bands at 70 k-points) on 16 vCPUs (AMD EPYC).", "Together these used 2.3 vCPU-hours."]}}